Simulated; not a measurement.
{"formula": "Cr2Co3Ir3", "space_group": "Pm", "property": "plasma frequency and Fermi velocity", "method": {"name": "r²SCAN", "program": "The DFT code and BoltzTraP2 26.3.1", "known_error": "In our tests on 28 metals, its plasma frequencies missed the measured ones by 13% in the median and were mostly too high, most of all in the magnets Fe and FeSn, at 1.7 and 2.6 times the measured."}, "notes": ["BoltzTraP2 interpolated the bands from 1515 irreducible k-points. The sums over the Fermi surface are at 300 K, without spin–orbit coupling. The plasma frequency is Drude's, unscreened. All electrons are taken to have one mean free path λ, which isn't calculated. Correlations that make electrons heavier are left out.", "These are the figures of the magnetic order that is given, and can change much with that order.", "The remaining notes are on the crystal's structure and ground state.", "r²SCAN puts the magnetic metals Cr, Fe and Co too low in energy beside many of their compounds, so one that has been made can seem unstable, most of all where that element is among its competing phases.", "r²SCAN can give a metal moments that are too large, or that the real one lacks, and can choose the wrong order."], "structure": {"cell": {"a": 5.246, "b": 4.211, "c": 5.235, "beta": 118.4}, "sites": [["Cr", "1a", 0, 0, 0], ["Cr", "1b", 0.3253, 0.5, 0.6776], ["Co", "1a", 0.4977, 0, 0.5055], ["Co", "1a", 0.5076, 0, 1.0102], ["Co", "1b", 0.8184, 0.5, 0.1672], ["Ir", "1a", -0.0032, 0, 0.4917], ["Ir", "1b", 0.3285, 0.5, 0.1749], ["Ir", "1b", 0.8146, 0.5, 0.6714]], "relaxed_in": "r²SCAN", "starting_structure": "a calculated one from the Open Quantum Materials Database"}, "values": {"plasma_frequency_eV": 3.83, "rms_fermi_velocity_1e5_m_per_s": 3.38, "resistivity_times_mean_free_path_1e-16_ohm_m2": 12.5, "lowest_plasma_frequency_eV": 3.52, "highest_plasma_frequency_eV": 4.1, "resistivity_times_mean_free_path_along_best_axis_1e-16_ohm_m2": 10.1, "resistivity_times_mean_free_path_along_worst_axis_1e-16_ohm_m2": 15.8, "spin_polarisation_of_current_percent": -35}, "ground_state": {"method": "r²SCAN", "program": "dft", "energy_above_hull_meV_per_atom": 64, "magnetic_order": "ferrimagnetic"}, "notes_on_the_results": {"notes": ["The plasma frequency is 4.10 eV along b, 3.85 at 8° from [10−1] and 3.52 at 8° from [101], with a root mean square of 3.83.", "The resistivity times λ is 10.1 × 10⁻¹⁶ Ω m² along b, 12.7 at 4° from [10−1] and 15.8 at 4° from [101], with a harmonic mean of 12.5.", "The mean plasma frequency is 2.19 eV for the majority spin and 3.14 eV for the minority spin, which add in squares. In these sums the two spins have 0.19 and 0.43 states per eV and atom, with root-mean-square velocities of 3.50 and 3.33 × 10⁵ m/s. With one relaxation time, the current's spin polarisation is 35%, in favour of the minority spin."]}, "run_times": {"this_property": ["r²SCAN single point with band energies, 7 runs (8 atoms, 900 k-points, spin-polarised): from 46 s (bands at 228 k-points) to 90 s (bands at 320 k-points) on 16 vCPUs, summing to 7.2 min.", "BoltzTraP2, band interpolation and Boltzmann transport, 3 runs (8 atoms, 17 bands): from 6 s (228 irreducible k-points) to 16 s (1,515 irreducible k-points) on 4 vCPUs (AMD EPYC), summing to 29 s.", "Together these used 1.9 vCPU-hours."]}}